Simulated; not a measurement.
{"formula": "CsRbGd2Te4", "space_group": "P-6m2", "property": "relaxed structure and formation energy", "method": {"name": "r²SCAN+rVV10", "program": "dft"}, "notes": ["A learned potential took the relaxation's first steps, and DFT finished it. No distortion of lower symmetry was looked for, except any that an order of spins or orbitals brings, so the crystal may be unstable against one.", "The values with spin–orbit coupling rest on a further run, with no atom moved and the spins started along c. All the others leave it out.", "The hull is built from a list of measured and predicted phases of these elements, in the same method. Most of those were relaxed by a learned potential and then loosely by DFT, which in a few left the potential's cell as it was.", "A label such as Te1 counts that element's sites, in the structure's order.", "Our list of phases has no other structure of this formula, so none was compared.", "Its gap is called direct or indirect in the zone of the magnetic cell, which is twice as large as the crystal's primitive cell and folds its bands.", "The gap in r²SCAN+rVV10 is typically 20 to 30% too narrow, by our tests.", "With spin–orbit coupling a gap in r²SCAN+rVV10 is usually too narrow, so it needn't be nearer the real one than the gap without.", "r²SCAN+rVV10 can choose the wrong magnetic order, or give one to a crystal that really has none."], "values": {"formation_energy_eV_per_atom": -1.639, "energy_above_hull_meV_per_atom": 1, "cohesive_energy_eV_per_atom": 4.16, "band_gap_eV": 1.65, "gap_is_direct": true, "least_direct_gap_eV": 1.65, "density_g_per_cm3": 5.64, "volume_Å3_per_atom": 38.41, "magnetic_order": "antiferromagnetic", "kind_of_order_is_decided_in_this_method": true, "net_moment_μB_per_formula_unit": 0.0, "formation_energy_with_spin_orbit_eV_per_atom": -1.633, "band_gap_with_spin_orbit_eV": 1.39, "dimensions_of_bonding": 3, "is_polar": false, "nearest_neighbours_Å": {"Gd–Te": 3.13, "Rb–Te": 3.62, "Cs–Te": 3.77}, "neighbours": {"Cs": "6 Te at 3.77 Å [CsTe₆ trigonal prism]", "Rb": "6 Te at 3.62 Å [RbTe₆ trigonal prism]", "Gd": "6 Te at 3.13 Å [GdTe₆ octahedron]", "Te1": "3 Gd at 3.13 Å and 3 Rb at 3.62 Å", "Te2": "3 Gd at 3.13 Å and 3 Cs at 3.77 Å"}, "lowest_mixture_of_other_formulas": [{"formula": "CsGdTe2", "space_group": "P6_3/mmc", "share_of_atoms": 0.5, "formation_energy_eV_per_atom": -1.647, "structure_is_by_analogy": true}, {"formula": "RbGdTe2", "space_group": "R-3m", "share_of_atoms": 0.5, "formation_energy_eV_per_atom": -1.633, "structure_is_by_analogy": true}], "energy_above_that_mixture_meV_per_atom": 1}, "structure": {"cell": {"a": 4.526, "c": 17.317}, "sites": [["Cs", "1a", 0, 0, 0], ["Rb", "1d", "1/3", "2/3", 0.5], ["Gd", "2i", "2/3", "1/3", 0.256], ["Te", "2g", 0, 0, 0.355], ["Te", "2h", "1/3", "2/3", 0.157]], "relaxed_in": "r²SCAN+rVV10", "before_relaxation": {"source": "a calculated one from the Open Quantum Materials Database", "space_group": "P-6m2", "cell": {"a": 4.569, "c": 17.472}, "sites": [["Cs", "1a", 0, 0, 0], ["Rb", "1d", "1/3", "2/3", 0.5], ["Gd", "2i", "2/3", "1/3", 0.2544], ["Te", "2g", 0, 0, 0.3523], ["Te", "2h", "1/3", "2/3", 0.1563]]}}, "notes_on_the_results": {"notes": ["Through its 6 Te, Gd shares edges with 6 Gd. That count leaves out Cs and Rb.", "The formation energy is relative to bcc Cs, bcc Rb, ferromagnetic hcp Gd and trigonal Te.", "The relaxed crystal is itself among the listed phases, one from OQMD."], "on_the_method": {"known_error": "On compounds with a large volume per atom in our tests, it missed measured formation enthalpies by 0.06 eV per atom and volumes by 1.7% on average. Its competing phases and elements may have used any of our builds. Put on one zero, their energies agreed within 0.13 meV per atom in nine of ten, but about one magnetic run in fifty ended in another state."}}, "run_times": {"relaxation_and_ground_state": ["The learned potential PET-OMat, first guess at the structure, which DFT may not use (8 atoms): 8 s on 4 vCPUs (AMD EPYC).", "r²SCAN+rVV10 single point, 6 runs (spin-polarised): from 19 s (8 atoms, 50 k-points, light settings) to 26 s (16 atoms, 25 k-points, light settings) on 4 vCPUs (Intel Xeon), summing to 2.3 min.", "r²SCAN+rVV10 single point, 4 runs (16 atoms, 36 k-points, spin-polarised, light settings): 14 to 18 s each on 16 vCPUs (Intel Xeon), summing to 65 s.", "r²SCAN+rVV10 relaxation, 3 runs (spin-polarised): from 18 s (8 atoms, 192 k-points, 4 steps) to 61 s (16 atoms, 96 k-points, 3 steps) on 16 vCPUs (Intel Xeon), summing to 1.7 min.", "r²SCAN+rVV10 single point with band energies, 3 runs (16 atoms, spin-polarised): from 17 s (12 k-points, bands at 12 k-points) to 69 s (96 k-points, bands at 42 k-points) on 16 vCPUs, summing to 1.9 min.", "r²SCAN+rVV10+SOC single point with band energies, 2 runs (16 atoms, 12 k-points): 40 s (bands at 12 k-points) and 51 s (with a search for the band edges over many further k-points) on 16 vCPUs (Intel Xeon).", "Together these used 1.8 vCPU-hours."]}}